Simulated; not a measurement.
{"formula": "CaBiRh2O6", "space_group": "R3", "property": "electric field gradients and quadrupole couplings", "method": {"name": "r²SCAN", "program": "dft", "known_error": "In our tests on 74 crystals, none a known magnet or with a U, 83 quadrupole couplings lay typically 10% from the measured ones, but small ones can be far off, and in four salts with nearly degenerate d orbitals Fe's Mössbauer splittings were mostly 1.6 to 3 times too large."}, "notes": ["The gradients are for atoms at rest. Vzz is the tensor's principal value of largest size. A coupling is the size of eQVzz/h, for the isotope's tabulated quadrupole moment Q (Stone, IAEA, INDC(NDS)-0833, 2021, and for Bi arXiv:2503.19488). A site's number counts its element's sites in the structure's order. The gradients are calculated with harder PAW data than usual, which can change the gradients at elements other than Bi by about a tenth.", "Spin–orbit coupling is left out, which can move the gradients at and beside Bi. In our tests it moved some heavy elements' by next to nothing, and Bi's in Bi₂Se₃ by over half.", "The gradients are those of the magnetic state, whose order, uneven filling of the orbitals or slight distortion can give a site a gradient or an asymmetry that the structure's symmetry forbids. Where it makes a site's atoms differ, the largest is given. An NQR line leaves out the hyperfine field of that order, which would split it.", "The remaining notes are on the crystal's structure and ground state.", "Without a U, r²SCAN can turn an insulating oxide or halide with moments into a metal.", "r²SCAN can give a metal moments that are too large, or that the real one lacks, and can choose the wrong order."], "caution": "Some of these results are doubtful; see the notes after them.", "values": {"sites": {"Ca": {"Vzz_1e21_V_per_m2": 3.17, "asymmetry": 0.0, "isotope": "43Ca", "quadrupole_coupling_size_MHz": 3.13, "highest_NQR_line_MHz": 0.671}, "Bi": {"Vzz_1e21_V_per_m2": 4.89, "asymmetry": 0.0, "Vzz_axis": "along c", "isotope": "209Bi", "quadrupole_coupling_size_MHz": 49.9, "highest_NQR_line_MHz": 8.31}, "Rh1": {"Vzz_1e21_V_per_m2": 2.35, "asymmetry": 0.0}, "Rh2": {"Vzz_1e21_V_per_m2": -2.07, "asymmetry": 0.0}, "O1": {"Vzz_1e21_V_per_m2": -10.2, "asymmetry": 0.87, "isotope": "17O", "quadrupole_coupling_size_MHz": 6.3, "highest_NQR_line_MHz": 1.7}, "O2": {"Vzz_1e21_V_per_m2": 9.6, "asymmetry": 0.67, "isotope": "17O", "quadrupole_coupling_size_MHz": 5.94, "highest_NQR_line_MHz": 1.66}}}, "structure": {"cell": {"a": 5.579, "c": 13.24}, "sites": [["Ca", "3a", 0, 0, 0], ["Bi", "3a", 0, 0, 0.4955], ["Rh", "3a", 0, 0, 0.2664], ["Rh", "3a", 0, 0, 0.7657], ["O", "9b", 0.0145, 0.4139, 0.5243], ["O", "9b", 0.0294, 0.6109, 0.0315]], "relaxed_in": "r²SCAN", "starting_structure": "a calculated one from the Alexandria database"}, "ground_state": {"method": "r²SCAN", "program": "dft", "energy_above_hull_meV_per_atom": 57, "magnetic_order": "ferromagnetic", "kind_of_order_is_decided_in_this_method": false}, "notes_on_the_results": {"notes": ["By Löwdin's projections, Bi's p orbital along the axis of Vzz holds 0.56 electrons, and the two across it 0.54 each on average. These counts move charge from anions to cations, so they compare only between sites with like neighbours, and to about 0.03 electron. In our tests an imbalance of under 0.2 electron followed the gradient poorly.", "At Ca, Rh1, Rh2, O1 and O2, a coarser mesh of k-points may change the gradient by up to a quarter, or by 0.04 × 10²¹ V/m² where it is small.", "Where the asymmetry is near 1, Vzz's sign and axis say little.", "The remaining notes are on the crystal's structure and ground state.", "The magnetic order is undecided, since the lowest states are too close to rank with confidence."]}, "run_times": {"this_property": ["r²SCAN single point with electric field gradients, 2 runs (10 atoms, spin-polarised, 800 eV cutoff): 2.7 min (12×12×12 k-mesh) and 5.8 min (15×15×15 k-mesh) on 16 vCPUs (AMD EPYC).", "r²SCAN single point (10 atoms, 9×9×9 k-mesh, spin-polarised): 38 s on 16 vCPUs (AMD EPYC).", "Together these used 2.4 vCPU-hours."]}}